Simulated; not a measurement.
{"formula": "K2TlDyI6", "space_group": "R3", "property": "effective masses", "method": {"name": "r²SCAN+rVV10 without spin–orbit coupling or phonons, as the bare bands' conductivity masses, averaged over each edge's carriers at 300 K", "program": "Our DFT code and BoltzTraP2 26.3.1", "known_error": "Without spin–orbit coupling, masses in compounds of Tl, Pb, Bi, Po or At can be far off, and in our tests on two lead chalcogenides were about four times the measured ones or more."}, "notes": ["A carrier's mass is the harmonic mean over directions.", "The distance to the next band is the least at one k-point, among the states within 0.1 eV of the edge.", "Spin–orbit coupling on its heavy atoms can change the masses markedly.", "Real 4f levels, which are left out, can lie within the gap, and then take the place of a band edge.", "Coordinates of k are in the reciprocal axes of the conventional cell.", "The remaining notes are on the crystal's structure and ground state.", "Dy is calculated as trivalent, with its 4f electrons held in the core, so their moment and levels are left out. Its PAW file is pslibrary's, regenerated with an added f projector that was set by agreement with VASP.", "The gap in r²SCAN+rVV10 is usually too narrow, but the 4f levels that are left out, above all Pr's and Tb's, can really lie inside a wide gap, and make the real one narrower still.", "With spin–orbit coupling a gap in r²SCAN+rVV10 is usually too narrow, so it needn't be nearer the real one than the gap without.", "The ground state's values with spin–orbit coupling are our DFT code's without it, plus the changes that VASP finds in r²SCAN, since our DFT code can't add it with our PAW files that hold 4f electrons in the core."], "caution": "The crystal's structure or ground state is in some doubt; see the notes after the results.", "values": {"electron_mass_mₑ": 0.97, "electron_masses_by_direction_mₑ": {"in the ab plane": 1.0, "along c": 0.87}, "electron_density_of_states_mass_mₑ": 2.2, "effective_density_of_conduction_states_at_300_K_per_cm3": 8.1e+19, "conduction_bottom_at": "zone-boundary point k = (0.5, 0, 0.5)", "distance_to_the_next_conduction_band_eV": 0.15, "hole_mass_mₑ": 2.1, "hole_masses_by_direction_mₑ": {"in the ab plane": 1.9, "along c": 2.8}, "hole_density_of_states_mass_mₑ": 3.0, "effective_density_of_valence_states_at_300_K_per_cm3": 1.3e+20, "valence_top_at": "near k = (0, 0, 0.8)", "distance_to_the_next_valence_band_eV": 0.33}, "structure": {"cell": {"a": 8.556, "c": 21.512}, "sites": [["K", "3a", 0, 0, 0], ["K", "3a", 0, 0, 0.4839], ["Tl", "3a", 0, 0, 0.2005], ["Dy", "3a", 0, 0, 0.6917], ["I", "9b", 0.0214, 0.3976, 0.4365], ["I", "9b", 0.0596, 0.6849, 0.2735]], "relaxed_in": "r²SCAN+rVV10", "starting_structure": "a calculated one from the Alexandria database"}, "ground_state": {"method": "r²SCAN+rVV10", "program": "our DFT code", "energy_above_hull_meV_per_atom": 39, "magnetic_order_without_4f_moments": "none"}, "notes_on_the_results": {"notes": ["The remaining notes are on the crystal's structure and ground state.", "The ground state's band edges weren't searched for again with spin–orbit coupling, so its gap with that may be too wide."]}, "run_times": {"this_property": ["Our DFT code, r²SCAN+rVV10 single point with band energies, 2 runs (10 atoms, 3×3×3 k-mesh): 17 s (bands at 1 k-point) and 32 s (bands at 23 k-points) on 4 vCPUs (Intel Xeon).", "Our DFT code, r²SCAN+rVV10 single point with band energies, 4 runs (10 atoms, 3×3×3 k-mesh): from 35 s (bands at 189 k-points) to 94 s (bands at 320 k-points) on 16 vCPUs (Intel Xeon), summing to 4.3 min.", "BoltzTraP2, band interpolation and Boltzmann transport (10 atoms, 5 bands, 437 irreducible k-points): 4 s on 4 vCPUs (Intel Xeon).", "Together these used 72 vCPU-minutes."]}}